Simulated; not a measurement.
{"property": "formation energy and charge levels of a defect in a 2D semiconductor or insulator", "host": "monolayer GeS (puckered)", "formula": "GeS", "defect": "Sn on a site of Ge beside a vacancy on a site of S", "symbol": "Sn_Ge–v_S", "series": ["Atoms on a site of Ge, beside a vacancy on a site of S, in monolayer GeS, with what is put in changing", "Monolayers with Sn on the site of a cation beside a vacancy on the site of an anion, with the host changing"], "method": "Plane-wave PAW DFT in our DFT code, on a free-standing monolayer that repeats only in its plane, with no symmetry and no vibrations. r²SCAN+rVV10 made 87 rough relaxations in a cell of 48 sites at one k-point, from different sites, remade bonds, random moves and net spins, and from the lowest neutral shapes among 120 relaxations in a learned potential. The search had no starts from the learned potential PET-MAD. In 3,051 other cases its starts gave a neutral form over 0.1 eV (4% of a typical gap) below the other first starts' in 1.0%, and such a form of another defect in 2.4%. That test covered only neutral states. r²SCAN+rVV10 relaxed the lowest few at each charge in the main cell of 100 sites at Γ, and HSE06, which has no dispersion here, relaxed the lowest few of those, and each charge's shape at the next. r²SCAN+rVV10 also tried HSE06's lowest. rev-vdW-DF2 relaxed only r²SCAN+rVV10's lowest, or failing that HSE06's. Each of these three functionals has its own lattice, which is held. Forces were brought under 0.025 eV/Å. The charges from −2 to +2 were tried. The screened hybrid is a single point on HSE06's structure. It is r²SCAN with a share of exact exchange that follows the sheet's calculated screening, from 12% at short range to 100% at long range. Spin–orbit coupling is only in the values that name it, which are single points with any moment along the normal. Each listed charge's lowest state in the main cell was tested by our DFT code's search for lower electronic states. A charged cell is corrected to a lone defect by our own form of the dielectric-slab correction (after Komsa and others, Phys. Rev. X 4, 031044), with r²SCAN+rVV10's static polarisabilities and the far atoms' potentials.", "lab_check_and_known_error": "This kind missed its lab check for levels, sites and ionisation energies, and passed it for the type of doping. The levels were measured by tunnelling in Mo and W dichalcogenides on substrates, while these sheets are free, and are themselves uncertain by 0.1 to 0.35 eV. With spin–orbit shifts added, HSE06's one-electron levels missed 21 measured depths by 0.30 eV on average (14% of the gap, against a mark of 10%), mostly by being shallower, and ordered 87% of clearly different pairs rightly. Its charge transition levels missed 12 by 0.29 eV (15%), the screened hybrid's by 0.27 (14%), and both ordered only 55% rightly. HSE06 had the measured type of doping in 24 of 26 cases, and the site, shape or spin in 10 of 14, some of them measured on thicker crystals, and two hosts' ionisation energies missed by 3% on average. Before doubtful measurements were set aside those were 25 of 29, 10 of 15 and, for three hosts, 6%. No formation energy was checked against a measurement. In r²SCAN+rVV10, and mostly in Mo and W dichalcogenides, a cell about twice as large moved formation energies and levels by 0.02 eV on average (under 1% of the mean energy or gap), though a shallow carrier's can move by 0.2. In that functional VASP repeated 49 formation energies to 0.02 eV on average (0.7% of their mean size), and 99 levels to under 0.01 eV (0.3% of the gap). In 59 cases from across this kind, a search with three times the starts found an HSE06 state that was over 0.1 eV lower (4% of a typical gap) at 10 of 195 charges, by up to 0.85 eV, though at none in a Mo or W dichalcogenide.", "definitions": "A defect counts as named while its guests stay near their sites and no other atom leaves its own by most of a bond. Other defects of the same atoms, such as swaps, weren't searched in full. Charge transition levels are thermodynamic, between the lowest shapes and spins found at each charge, and include the weakly screened energy of charging a sheet in vacuum. Of the band gaps, only the screened hybrid's and G₀W₀'s have that energy too, so a level just beyond another method's edge (a negative depth) can be inside a free sheet's gap. The screened hybrid's depths can be a few tenths of an eV too large, as its gap is mostly wider than G₀W₀'s and lacks spin–orbit coupling. A substrate or a dielectric would narrow the gap, and make donors and acceptors shallower. A carrier spreads over the cell if its mean weight on the outer half of the atoms is over 60% of that on all. A charge that is only such a carrier isn't counted, and a method that doesn't hold a charge has no value for its levels. A defect that is positive at mid-gap acts as a donor, and one that is negative as an acceptor, while a neutral one may still be a deep trap. There two charges are given where a level lies within 0.1 eV, and a neutral defect's spread carrier counts as given up. The screening length is 2π times the in-plane polarisability. One-electron levels are Kohn–Sham eigenvalues above that method's valence band, aligned by the far atoms with no charge correction. They're among the ten bands on either side of the last filled one, less those that spread over the cell. Without spin or spin–orbit coupling each holds two electrons. HSE06's solid reservoirs have r²SCAN+rVV10's cells, which are scaled to its own minimum unless they hold layers, chains or molecules. In a limit that is rich in one of the host's elements, the monolayer sets the other's, and no further compound is considered. A method in which the monolayer is unstable against its elements has no such limits. Heights count from the bent sheet, and nearest atoms are in Å from the defect's middle, with z along the normal. Moments are Hirshfeld's. A small v is a vacancy.", "notes": ["Sn_Ge–v_S(+2) fits the model of its charge poorly, so its correction is less sure.", "Sn_Ge–v_S(+2) ended with another shape in rev-vdW-DF2 than it started with.", "Sn_Ge–v_S(-2) fits the model of its charge poorly, so its correction is less sure.", "In HSE06 the charge -1 is stable over less than 0.15 eV, which is within the method's error.", "In the screened hybrid the charge -2 isn't listed as stable, since it's the lowest only at Fermi levels where the perfect sheet itself traps carriers, or within 0.05 eV of those."], "host_values": {"lattice_constants_Å": {"HSE06": [3.543, 4.653], "r²SCAN+rVV10": [3.533, 4.606], "rev-vdW-DF2": [3.67, 4.376]}, "bonds_in_HSE06_Å": {"Ge–S": [2.4, 2.41]}, "band_gap_eV": {"HSE06": 2.46, "screened hybrid": 3.46, "r²SCAN+rVV10": 1.98, "rev-vdW-DF2": 1.65, "r²SCAN+rVV10 with spin–orbit coupling": 1.96, "G₀W₀ from r²SCAN, on HSE06's structure": 3.44}, "valence_band_from_the_vacuum_eV": {"HSE06": -5.59, "screened hybrid": -6.14, "r²SCAN+rVV10": -5.34, "rev-vdW-DF2": -5.16, "r²SCAN+rVV10 with spin–orbit coupling": -5.34}, "static_screening_length_in_r²SCAN+rVV10_Å": 34.8, "carriers_trapped_by_the_perfect_sheet": {"about": "In the same cells and methods, the sheet with no defect was searched for a pair of holes or of electrons that traps itself, from joined atoms and broken bonds, and in HSE06 for a single carrier, from a few distortions. A positive depth means that they are lower trapped than in the band, and a negative one that the state is metastable. No barrier to trapping was calculated, and none of this was checked against a measurement.", "states": [{"carriers": "an electron", "structure_in_HSE06": "No bond is made or broken. The sheet bends by 0.1 Å across the cell. The largest moment is 0.28 μB, on Ge.", "transition": "(0/-1)", "below_the_conduction_band_eV": {"HSE06": -0.33, "screened hybrid": 0.19}}, {"carriers": "two electrons", "structure_in_HSE06": "One S lies 0.87 Å outwards and 0.64 Å sideways from a site of S, with 2 Ge at 2.31 Å. From it, that site's other neighbours are 1 Ge at 3.06 Å. Of the host's atoms, these have drawn apart: Ge–S from 2.41 to 3.12 Å and Ge–S from 2.41 to 3.13 Å. The sheet bends by 0.4 Å across the cell.", "transition": "(0/-2)", "below_the_conduction_band_eV": {"HSE06": -0.29, "screened hybrid": 0.2, "r²SCAN+rVV10": -0.5}}, {"carriers": "a hole", "structure_in_HSE06": "No bond is made or broken. The sheet bends by 0.2 Å across the cell. The largest moment is 0.40 μB, on Ge.", "transition": "(+1/0)", "above_the_valence_band_eV": {"HSE06": -0.45, "screened hybrid": 0.01}}, {"carriers": "two holes", "structure_in_HSE06": "One S lies 0.40 Å outwards and 1.13 Å sideways from a site of S, with 3 Ge at 2.27, 2.50 and 2.58 Å. From it, that site's other neighbours are 1 Ge at 4.03 Å. The sheet bends by 0.5 Å across the cell.", "transition": "(+2/0)", "above_the_valence_band_eV": {"HSE06": -0.61, "screened hybrid": -0.24, "r²SCAN+rVV10": -0.97}}]}, "formation_energy_eV_per_formula_unit": {"HSE06": -0.44, "r²SCAN+rVV10": -0.32, "rev-vdW-DF2": -0.46}}, "formation_energy_when_neutral_eV": {"from α-Sn, diamond-structure Ge and α-S": {"HSE06": 1.45, "r²SCAN+rVV10": 1.45, "rev-vdW-DF2": 1.54}, "on the two limits": "They are lower bounds, since a guest's own compounds with the host's elements may form first, which can raise them by several eV.", "Ge-rich, with Sn from α-Sn": {"HSE06": 1.01, "r²SCAN+rVV10": 1.12, "rev-vdW-DF2": 1.08}, "S-rich, with Sn from α-Sn": {"HSE06": 1.01, "r²SCAN+rVV10": 1.12, "rev-vdW-DF2": 1.08}}, "energy_to_part_it_into_its_two_neutral_defects_eV": {"HSE06": 0.19, "r²SCAN+rVV10": 0.2, "rev-vdW-DF2": 0.15}, "charge_with_the_Fermi_level_at_mid_gap": {"HSE06": "0", "screened hybrid": "0", "r²SCAN+rVV10": "0", "rev-vdW-DF2": "0"}, "charges_stable_within_the_gap": {"HSE06": [1, 0, -1], "screened hybrid": [1, 0, -1]}, "charge_transition_levels": [{"transition": "(+2/+1)", "from_the_vacuum_eV": {"HSE06": -6.04, "screened hybrid": -6.22, "r²SCAN+rVV10": -6.16, "rev-vdW-DF2": -5.64, "r²SCAN+rVV10 with spin–orbit coupling": -6.16}, "above_the_valence_band_eV": {"HSE06": -0.45, "screened hybrid": -0.07, "r²SCAN+rVV10": -0.82, "rev-vdW-DF2": -0.49, "r²SCAN+rVV10 with spin–orbit coupling": -0.82}, "below_the_conduction_band_eV": {"HSE06": 2.91, "screened hybrid": 3.53, "r²SCAN+rVV10": 2.8, "rev-vdW-DF2": 2.14, "r²SCAN+rVV10 with spin–orbit coupling": 2.78}, "notes_on_the_results": {"caution": ["In HSE06 and the screened hybrid the perfect sheet's own level for trapped holes is deeper than this one or within 0.2 eV of it, so in this step the defect holds them little better, if at all."]}}, {"transition": "(+1/0)", "from_the_vacuum_eV": {"HSE06": -5.28, "screened hybrid": -5.36, "r²SCAN+rVV10": -5.32, "rev-vdW-DF2": -5.13, "r²SCAN+rVV10 with spin–orbit coupling": -5.32}, "above_the_valence_band_eV": {"HSE06": 0.31, "screened hybrid": 0.78, "r²SCAN+rVV10": 0.02, "rev-vdW-DF2": 0.03, "r²SCAN+rVV10 with spin–orbit coupling": 0.02}, "below_the_conduction_band_eV": {"HSE06": 2.15, "screened hybrid": 2.68, "r²SCAN+rVV10": 1.96, "rev-vdW-DF2": 1.62, "r²SCAN+rVV10 with spin–orbit coupling": 1.94}}, {"transition": "(0/-1)", "from_the_vacuum_eV": {"HSE06": -3.28, "screened hybrid": -3.43, "r²SCAN+rVV10": -3.35, "rev-vdW-DF2": -3.4, "r²SCAN+rVV10 with spin–orbit coupling": -3.35}, "above_the_valence_band_eV": {"HSE06": 2.31, "screened hybrid": 2.71, "r²SCAN+rVV10": 1.99, "rev-vdW-DF2": 1.75, "r²SCAN+rVV10 with spin–orbit coupling": 1.98}, "below_the_conduction_band_eV": {"HSE06": 0.15, "screened hybrid": 0.75, "r²SCAN+rVV10": -0.01, "rev-vdW-DF2": -0.1, "r²SCAN+rVV10 with spin–orbit coupling": -0.02}}, {"transition": "(-1/-2)", "caution": "Some of these results are doubtful; see the notes after them.", "from_the_vacuum_eV": {"HSE06": -2.74, "screened hybrid": -2.74, "r²SCAN+rVV10": -2.72, "rev-vdW-DF2": -3.05, "r²SCAN+rVV10 with spin–orbit coupling": -2.73}, "above_the_valence_band_eV": {"HSE06": 2.85, "screened hybrid": 3.41, "r²SCAN+rVV10": 2.61, "rev-vdW-DF2": 2.1, "r²SCAN+rVV10 with spin–orbit coupling": 2.61}, "below_the_conduction_band_eV": {"HSE06": -0.39, "screened hybrid": 0.05, "r²SCAN+rVV10": -0.63, "rev-vdW-DF2": -0.45, "r²SCAN+rVV10 with spin–orbit coupling": -0.65}, "notes_on_the_results": {"caution": ["In HSE06 and the screened hybrid the perfect sheet's own level for trapped electrons is deeper than this one or within 0.2 eV of it, so in this step the defect holds them little better, if at all. At the charge -2 the same atoms were 0.3 eV lower as another defect, in HSE06, which isn't counted."]}}], "agreement_of_the_methods": "HSE06, r²SCAN+rVV10 and rev-vdW-DF2 agree on the sign of the formation energy from the elements, and span 0.09 eV, or 6% of the largest. HSE06, screened hybrid, r²SCAN+rVV10 and rev-vdW-DF2 agree on its charge at mid-gap. From the vacuum, the 4 functionals' (+2/+1) levels span 0.58 eV, or 24% of HSE06's gap. From the vacuum, the 4 functionals' (+1/0) levels span 0.23 eV, or 9% of HSE06's gap. From the vacuum, the 4 functionals' (0/-1) levels span 0.15 eV, or 6% of HSE06's gap. From the vacuum, the 4 functionals' (-1/-2) levels span 0.33 eV, or 13% of HSE06's gap.", "states": [{"charge": 2, "method": "HSE06", "net_spin_μB": 0, "structure": "One Ge lies 1.30 Å inwards and 0.51 Å sideways from a site of Ge, with 2 S at 2.28 and 2.34 Å and 2 Ge at 2.54 and 2.69 Å. One Sn lies 0.36 Å outwards and 0.73 Å sideways from a site of Ge, with 3 S at 2.57, 2.64 and 2.83 Å. A site of S is empty. The sheet bends by 0.4 Å across the cell.", "Bader_charges_e": ["Ge +0.74", "Sn +1.09"], "one_electron_levels_in_the_gap_eV": {"HSE06": ["1.68: empty, 64% on Ge, 35% on S", "1.97: empty, 42% on Ge, 30% on S, 28% on Sn", "2.40: empty, 62% on Ge, 36% on S", "2.44: empty, 61% on Ge, 34% on S, 5% on Sn"], "r²SCAN+rVV10 with spin–orbit coupling": ["1.04 (×2): empty", "1.45 (×2): empty", "1.83 (×2): empty"]}, "charge_correction_eV": 2.61, "nearest_atoms": ["Ge -0.80 -1.13 -0.14", "Sn 1.52 2.17 1.70", "Ge -1.84 1.18 0.77", "S 1.21 -2.12 -0.55", "S 3.22 0.17 1.42", "S 1.32 2.15 -0.87", "S -2.09 -2.45 -1.57", "Ge -1.96 -3.23 0.70", "S 3.10 4.42 1.07", "S -0.44 4.52 0.86", "S -3.78 -0.16 0.72", "Ge 3.11 -0.49 -0.87", "S -2.09 2.16 -1.33", "Ge -4.00 -0.83 -1.62", "Ge 1.35 -3.35 1.58", "Ge 5.15 1.63 1.48"], "next_states_found": [{"higher_by_eV": {"HSE06": 0.12}, "net_spin_μB": 0, "structure": "One Sn lies 0.19 Å outwards and 0.63 Å sideways from a site of Ge, with 3 S at 2.55, 2.61 and 2.85 Å. A site of S is empty, and around it Ge–Ge is 4.75 Å, against 3.91 Å in the perfect sheet. The two sites are 2.40 Å apart. The sheet bends by 0.2 Å across the cell."}]}, {"charge": 1, "method": "HSE06", "net_spin_μB": 1, "structure": "One Ge lies 1.00 Å inwards and 0.94 Å sideways from a site of Ge, with 2 S at 2.31 and 2.34 Å, 1 Ge at 2.69 Å and 1 Sn at 3.11 Å. One Sn lies 0.16 Å outwards and 0.48 Å sideways from a site of Ge, with 2 S at 2.56 and 2.67 Å and 1 Ge at 3.11 Å. A site of S is empty. The sheet bends by 0.4 Å across the cell.", "largest_moments_μB": ["Ge 0.34", "Ge 0.28", "Sn 0.09"], "Bader_charges_e": ["Ge +0.60", "Sn +1.02"], "one_electron_levels_in_the_gap_eV": {"HSE06": ["0.04: up, filled, 58% on Ge, 35% on S, 7% on Sn", "2.13: up, empty, 40% on Ge, 33% on S, 28% on Sn", "1.04: down, empty, 68% on Ge, 22% on S, 11% on Sn", "2.26: down, empty, 45% on Ge, 33% on S, 22% on Sn"], "r²SCAN+rVV10 with spin–orbit coupling": ["0.53: empty", "1.64: empty", "1.77: empty"]}, "charge_correction_eV": 0.67, "nearest_atoms": ["Ge -0.76 -0.20 0.01", "Sn 1.87 0.88 1.25", "S -2.86 -1.06 0.57", "S 3.80 -0.94 1.01", "S -1.36 1.32 -1.63", "S 2.07 1.26 -1.28", "Ge 0.14 -2.08 -1.70", "S 0.31 3.52 0.62", "S 3.83 3.44 0.83", "S 1.98 -3.26 -0.91", "Ge -4.75 0.58 0.97", "Ge 2.00 -4.18 1.37", "Ge -3.22 -2.04 -1.64", "S -3.17 3.46 0.73", "Ge -1.45 -4.19 1.10", "Ge 5.69 0.58 1.22"], "next_states_found": [{"higher_by_eV": {"HSE06": 0.29}, "net_spin_μB": 1, "structure": "One Ge lies 1.40 Å inwards and 0.41 Å sideways from a site of Ge, with 2 S at 2.31 Å and 1 Ge at 2.68 Å. One Sn lies 0.31 Å outwards and 0.67 Å sideways from a site of Ge, with 3 S at 2.56, 2.64 and 2.92 Å. A site of S is empty. The sheet bends by 0.3 Å across the cell."}]}, {"charge": 0, "method": "HSE06", "net_spin_μB": 0, "structure": "One Ge lies 0.79 Å inwards and 1.18 Å sideways from a site of S, with 2 S at 2.36 and 2.39 Å, 1 Ge at 2.63 Å and 1 Sn at 2.91 Å. One Sn lies 0.25 Å outwards and 0.57 Å sideways from a site of Ge, with 2 S at 2.60 and 2.80 Å and 1 Ge at 2.91 Å. A site of Ge is empty, and around it S–S is 3.57 Å, against 3.54 Å in the perfect sheet. The sheet bends by 0.3 Å across the cell.", "Bader_charges_e": ["Ge +0.40", "Sn +0.89"], "one_electron_levels_in_the_gap_eV": {"HSE06": ["0.40: filled, 59% on Ge, 25% on S, 16% on Sn"], "r²SCAN+rVV10 with spin–orbit coupling": ["0.30 (×2): filled"]}, "nearest_atoms": ["Ge -0.59 -0.35 -0.09", "Sn 1.64 0.84 1.35", "S -2.77 -1.06 0.59", "S 3.75 -0.96 0.98", "S -1.28 1.35 -1.57", "S 2.10 1.37 -1.15", "Ge 0.15 -2.02 -1.99", "S 0.36 3.58 0.70", "Ge -4.65 0.55 1.03", "S 1.99 -3.24 -1.02", "Ge -3.18 -1.94 -1.62", "Ge 1.99 -4.05 1.24", "S -3.12 3.51 0.81", "Ge 5.59 0.55 1.28", "Ge -1.40 -4.06 0.91", "S 3.90 3.58 0.91", "S -1.50 -3.66 -1.46"]}, {"charge": -1, "method": "HSE06", "net_spin_μB": 1, "structure": "One Ge lies 0.50 Å inwards and 0.74 Å sideways from a site of S, with 1 S at 2.41 Å, 1 Ge at 2.56 Å and 1 Sn at 2.79 Å. One Sn lies 0.21 Å outwards and 0.26 Å sideways from a site of Ge, with 2 S at 2.61 and 2.68 Å and 1 Ge at 2.79 Å. A site of Ge is empty, and around it S–S is 3.85 Å, against 3.54 Å in the perfect sheet. The sheet bends by 0.2 Å across the cell.", "largest_moments_μB": ["Ge 0.45", "Ge 0.14", "Sn 0.09", "S 0.08"], "Bader_charges_e": ["Ge +0.16", "Sn +0.76"], "one_electron_levels_in_the_gap_eV": {"HSE06": ["0.46: up, filled, 54% on Ge, 25% on S, 21% on Sn", "1.11: up, filled, 64% on Ge, 27% on S, 9% on Sn", "0.66: down, filled, 55% on Ge, 23% on S, 23% on Sn", "2.25: down, empty, 68% on Ge, 25% on S, 7% on Sn"], "r²SCAN+rVV10 with spin–orbit coupling": ["0.42: filled", "0.57: filled", "1.06: filled", "1.83: empty"]}, "charge_correction_eV": 0.67, "nearest_atoms": ["Ge -0.33 -0.83 0.34", "Sn 1.87 0.52 1.39", "S -1.27 0.89 -1.07", "S 3.72 -1.35 0.90", "Ge 0.10 -2.19 -1.79", "S 2.12 1.21 -1.11", "S -3.34 -1.69 0.92", "S 0.31 3.35 0.88", "S -3.21 3.23 1.05", "Ge -1.51 -4.21 0.94", "Ge -4.97 -0.06 1.30", "Ge 1.92 -4.33 1.15", "Ge 5.49 0.23 1.21", "S 3.87 3.42 0.92", "S 1.92 -3.64 -1.12", "Ge -3.14 2.40 -1.21", "S -1.63 -3.82 -1.39"], "next_states_found": [{"higher_by_eV": {"HSE06": 0.06}, "net_spin_μB": 1, "structure": "One Sn lies 0.30 Å outwards and 1.04 Å sideways from a site of S, with 2 S at 2.72 and 2.83 Å and 2 Ge at 2.88 and 3.02 Å. A site of Ge is empty, and around it S–S is 3.58 Å, against 3.54 Å in the perfect sheet. The two sites are 2.41 Å apart. The sheet bends by 0.3 Å across the cell."}]}, {"charge": -2, "method": "HSE06", "net_spin_μB": 0, "structure": "One Ge lies 0.10 Å outwards and 0.71 Å sideways from a site of S, with 1 S at 2.54 Å, 1 Ge at 2.61 Å and 1 Sn at 2.76 Å. One Sn lies 0.14 Å outwards and 0.05 Å sideways from a site of Ge, with 2 S at 2.61 and 2.66 Å and 1 Ge at 2.76 Å. A site of Ge is empty, and around it S–S is 3.83 Å, against 3.54 Å in the perfect sheet. The sheet bends by 0.4 Å across the cell.", "Bader_charges_e": ["Ge +0.04", "Sn +0.59"], "one_electron_levels_in_the_gap_eV": {"HSE06": ["1.04: filled, 68% on Ge, 20% on S, 12% on Sn", "1.36: filled, 53% on Ge, 25% on Sn, 22% on S"], "r²SCAN+rVV10 with spin–orbit coupling": ["0.94 (×2): filled", "1.28 (×2): filled"]}, "charge_correction_eV": 2.62, "nearest_atoms": ["Ge -0.42 -0.87 1.14", "Sn 1.98 0.46 1.50", "S -1.28 0.88 -0.48", "Ge 0.16 -1.77 -1.23", "S 2.11 1.29 -0.98", "S 3.81 -1.39 0.97", "S -3.56 -1.82 1.00", "Ge -1.49 -3.98 0.97", "Ge -3.08 2.37 -0.91", "S -3.25 3.36 1.30", "S 0.32 3.46 1.14", "Ge 1.95 -4.21 1.14", "Ge 5.47 0.24 1.32", "S 1.92 -3.49 -1.09", "Ge -5.10 -0.13 1.48", "S 3.85 3.55 1.07"]}], "lowest_neutral_shapes_of_the_search": [{"method": "r²SCAN+rVV10, roughly, in the small cell", "above_the_lowest_eV": 0.0, "net_spin_μB": 0, "structure": "One Ge lies 0.71 Å inwards and 1.18 Å sideways from a site of S, with 2 S at 2.36 and 2.40 Å, 1 Ge at 2.61 Å and 1 Sn at 2.91 Å. One Sn lies 0.30 Å outwards and 0.55 Å sideways from a site of Ge, with 2 S at 2.60 and 2.83 Å and 1 Ge at 2.91 Å. A site of Ge is empty, and around it S–S is 3.54 Å, against 3.53 Å in the perfect sheet. The sheet bends by 0.2 Å across the cell."}, {"method": "r²SCAN+rVV10, roughly, in the small cell", "above_the_lowest_eV": 0.34, "net_spin_μB": 0, "structure": "One Sn lies 0.09 Å outwards and 0.42 Å sideways from a site of Ge, with 2 S at 2.58 and 2.63 Å and 1 Ge at 3.03 Å. A site of S is empty, and around it Ge–Ge is 3.25 Å, against 3.90 Å in the perfect sheet. The two sites are 2.41 Å apart."}, {"method": "r²SCAN+rVV10, roughly, in the small cell", "above_the_lowest_eV": 0.47, "net_spin_μB": 0, "structure": "One Ge lies 1.47 Å inwards and 0.57 Å sideways from a site of Ge, with 2 S at 2.34 Å and 3 Ge at 2.50, 2.80 and 2.83 Å. One Ge lies 0.86 Å inwards and 0.84 Å sideways from a site of Ge, with 2 S at 2.34 and 2.38 Å, 1 Ge at 2.50 Å and 1 Sn at 2.92 Å. One Sn lies 0.31 Å outwards and 0.68 Å sideways from a site of Ge, with 2 S at 2.59 and 2.87 Å and 1 Ge at 2.92 Å. A site of S is empty. The sheet bends by 0.2 Å across the cell."}], "run_times": ["r²SCAN+rVV10 single point in our DFT code (48 atoms): 17 s on 4 vCPUs (AMD EPYC).", "r²SCAN+rVV10 rough relaxations of the search, up to eight in turn, in our DFT code, 20 runs (47 atoms): 51 to 1,139 s each on 4 vCPUs (AMD EPYC 9755).", "relaxations with a learned potential, and not DFT (47 atoms): 3 s on one shared H100.", "r²SCAN+rVV10 single point in our DFT code, 7 runs (99 to 100 atoms): 32 to 130 s each on 16 vCPUs (AMD EPYC, AMD EPYC 9755, Intel Xeon).", "r²SCAN+rVV10 relaxation in our DFT code, 12 runs (99 atoms): 137 to 487 s each on 16 vCPUs (AMD EPYC 9755).", "HSE06 single point in our DFT code (100 atoms): 12 s on one H200.", "HSE06 relaxation in our DFT code, 16 runs (99 atoms): 12 to 39 s each on one H100.", "HSE06 search for a lower electronic state in our DFT code, 6 runs (99 atoms): 26 to 41 s each on one H100.", "r²SCAN+rVV10 search for a lower electronic state in our DFT code, 6 runs (99 atoms): 181 to 398 s each on 16 vCPUs (AMD EPYC 9755).", "screened hybrid single point in our DFT code (100 atoms): 23 s on one H200.", "screened hybrid single point with a search for a lower electronic state in our DFT code, 5 runs (99 atoms): 32 to 72 s each on one H100.", "rev-vdW-DF2 single point in our DFT code (100 atoms): 49 s on 16 vCPUs (Intel Xeon).", "rev-vdW-DF2 relaxation with a search for a lower electronic state in our DFT code, 5 runs (99 atoms): 135 to 300 s each on 16 vCPUs (AMD EPYC 9755, Intel Xeon Platinum 8488C).", "r²SCAN+rVV10 spin–orbit single point in our DFT code (100 atoms): 9 s on one H200.", "r²SCAN+rVV10 spin–orbit single point with a search for a lower electronic state in our DFT code, 5 runs (99 atoms): 11 to 26 s each on one H100."]}